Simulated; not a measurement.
{"formula": "InSe", "space_group": "Pnnm", "property": "dielectric response", "method": {"name": "r²SCAN perturbation theory for the field, and r²SCAN+rVV10 finite displacements for the vibrations, at 0 K", "program": "dft", "known_error": "In our tests against measurements, in r²SCAN, electronic permittivities of main-group and closed-shell compounds were typically 4% too high (65 crystals), and static ones under 20 were 4% off (85, mostly measured at room temperature)."}, "notes": ["In our tests on crystals that have gaps under 1.5 eV and no Pb or Bi, the electronic permittivity was up to 40% off.", "The indices and the reflectance, at normal incidence, hold well below the gap and above the vibrations, and the polarisability is by Clausius and Mossotti's relation. A single permittivity is a mean over directions, and the single index and the reflectance follow from the mean electronic permittivity. The principal indices are listed lowest first, and the birefringence is their spread.", "Tensors have x along a and y in the plane of a and b, and a Born tensor is that of the atom at its site's listed position, with a row for each direction of the field.", "The listed frequencies are harmonic, at Γ and transverse, with each degenerate set given once. Stability away from Γ wasn't calculated."], "caution": "The crystal's structure or ground state is in some doubt; see the notes after the results.", "values": {"static_permittivity": 18.4, "electronic_permittivity": 10.7, "ionic_permittivity": 7.63, "refractive_index": 3.28, "principal_refractive_indices": [3.028, 3.093, 3.675], "birefringence": 0.647, "reflectance_below_the_gap": 0.284, "electronic_polarisability_Å3_per_formula_unit": 9.6, "static_permittivity_tensor": [[17.0, 0, 0], [0, 20.1, 0], [0, 0, 18.0]], "electronic_permittivity_tensor": [[9.17, 0, 0], [0, 13.5, 0], [0, 0, 9.57]], "born_charges_e": [{"site": "In", "mean": 2.8, "tensor": [[2.55, -0.56, 0], [0.35, 2.82, 0], [0, 0, 3.01]]}, {"site": "Se", "mean": -2.8, "tensor": [[-2.55, 0.58, 0], [0.41, -2.82, 0], [0, 0, -3.01]]}], "infrared_active_frequencies_cm-1": [65, 81, 140, 146, 164, 178, 186], "permittivity_that_each_adds": [0.45, 0.85, 1.41, 2.82, 0.74, 1.02, 0.35], "other_optical_frequencies_cm-1": [37, 49, 56, 58, 81, 104, 127, 143, 166, 170, 174, 177, 214, 234], "highest_polar_longitudinal_frequency_cm-1": 205}, "measured": ["Measured on InSe (layered, R3m): electronic permittivity 7 (along c, reflectivity).", "Measured on InSe (R3m): electronic permittivity 7.4 (in the basal plane).", "Measured on InSe (layered, R3m): electronic permittivity 7.34 (in the basal plane, reflectivity).", "Measured on InSe (gamma (layered), R3m): highest zone-centre phonon 227 cm⁻¹ (Raman).", "Measured on InSe (γ (3R), R3m): highest zone-centre phonon 225 cm⁻¹ (single crystal, A1 nonpolar mode, Raman scattering).", "Measured on InSe (phase not stated): static permittivity 10.6."], "structure": {"cell": {"a": 4.604, "b": 11.074, "c": 4.125}, "sites": [["In", "4g", 0.114, 0.1176, 0], ["Se", "4g", 0.016, 0.6497, 0]], "relaxed_in": "r²SCAN+rVV10", "starting_structure": "a calculated one from the Alexandria database"}, "ground_state": {"method": "r²SCAN+rVV10", "program": "dft", "energy_above_hull_meV_per_atom": 16, "magnetic_order": "none"}, "notes_on_the_results": {"notes": ["Of the 7.63 that the ions add to the mean permittivity, 2.82 comes from the vibration at 146 cm⁻¹ (kinetic energy 59% Se and 41% In), 1.41 from that at 140 cm⁻¹ (52% In and 48% Se) and 1.02 from that at 178 cm⁻¹ (75% Se and 25% In). The lowest vibration that adds 0.1 or more is at 65 cm⁻¹ (77% In and 23% Se), and adds 0.45. The polar vibrations' mean frequency, weighted by what each adds and taken over inverse squares, is 123 cm⁻¹.", "The lowest optical vibration's kinetic energy is 65% In and 35% Se, and the highest one's 59% In and 41% Se.", "The structure's symmetry forbids piezoelectricity.", "The remaining notes are on the crystal's structure and ground state.", "The crystal lies 16 meV per atom above another structure of this formula, one from the Materials Project in space group R3m.", "At its size, the gap in r²SCAN+rVV10 is typically 20 to 40% too narrow, by our tests, and can be under half the real one."]}, "run_times": {"this_property": ["r²SCAN+rVV10 finite-difference Γ-point phonons with their ground state (8 atoms, 72 k-points): 25 s on 16 vCPUs (AMD EPYC).", "r²SCAN DFPT permittivity and Born charges with their ground state (8 atoms, 72 k-points, 360-point k-mesh for the density and further k-points of its own for the field's response): 60 s on 16 vCPUs (AMD EPYC).", "Together these used 23 vCPU-minutes."]}}